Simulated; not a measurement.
{"formula": "Ge3Ir2S3", "space_group": "R-3", "property": "point defect", "of": {"defect": "S vacancy", "site": ["S", "18f", 0.0251, 0.1881, 0.8348]}, "method": {"name": "DD-RSH-CAM supercell at one k-point, with the atoms held where r²SCAN left them after a search in PBEsol, and corrected for its size", "program": "VASP 6.6.1, with our DFT code for the band gap and the permittivities, and pydefect 0.10.1 for the correction", "known_error": "Seven anion vacancies' levels were 0.2 eV from measured ones on average."}, "notes": ["Each charge's spin was chosen at a k-point that splits degenerate levels, and in PBEsol unless another came close there, so a higher one may be the true one.", "The remaining notes are on the crystal's structure and ground state.", "The gap in r²SCAN is typically 20 to 30% too narrow, by our tests."], "caution": "Some of these results are doubtful; see the notes after them.", "structure": {"cell": {"a": 11.768, "c": 14.482}, "sites": [["Ge", "18f", 0.0168, 0.1781, 0.3399], ["Ge", "18f", 0.0588, 0.6, 0.6027], ["Ir", "6c", 0, 0, 0.2482], ["Ir", "18f", 0.0004, 0.4987, 0.7528], ["S", "18f", 0.0251, 0.1881, 0.8348], ["S", "18f", 0.0508, 0.596, 0.0958]], "relaxed_in": "r²SCAN", "starting_structure": "a calculated one from the Open Quantum Materials Database"}, "values": {"host_band_gap_eV": 1.43}, "ground_state": {"method": "r²SCAN", "program": "our DFT code", "energy_above_hull_meV_per_atom": 0, "magnetic_order": "none"}, "notes_on_the_results": {"notes": ["Charges from +2 to −4 were calculated, in a supercell of 64 atoms whose images lie 11.8 Å apart. There, at one mean-value k-point, away from Γ, VASP relaxed 24 defect structures with PBEsol, and then, with r²SCAN, the best at each charge that the defect held. A relaxation stops, often at its first step in the second functional, once it is predicted to gain under 4 meV more in the first or 8 meV in the second, and that gain is counted. One that runs out of steps may have up to 50 meV left. The size correction (after Kumagai and Oba) uses a static permittivity of 16.6 to 17.0 by axis. Of two sites it is on the one that is lowest at a charge of 0, by 0.23 eV in PBEsol. Its other charges were started only there, and on another site its levels may differ.", "VASP then ran DD-RSH-CAM on seven of the defect's structures and on the perfect cell, with the atoms held. Those are the states that were stable in r²SCAN or might become so, and the hybrid hasn't tested any other charge. The valence-band top is the perfect cell's highest level, moved by r²SCAN's step from its k-point to the true top, and the gap of 1.4 eV is DD-RSH-CAM's by our DFT code. These values leave out spin–orbit coupling, which hardly changes the ground state's gap. DD-RSH-CAM's share of exact exchange falls from 100% at short range to 8% at long range, which is the inverse of the crystal's electronic permittivity, and is half way between at 0.4 Å. Where a band edge is made of d levels whose shell isn't full, DD-RSH-CAM's gap can be far too wide: by 1 to 3 eV in the monoxides from MnO to NiO (Liu et al., 2020, J. Phys.: Condens. Matter 32, 015502). In our tests it is 0.7 eV too wide in TiO₂, whose shell is empty, and in LiCoO₂, whose cobalt has no moment, it is 6.5 eV where HSE06 gives 4.2.", "A carrier is widely spread in the hybrid. In so small a cell its exchange with itself and the size correction then make its level too deep, so that isn't settled.", "A charge of −2 isn't counted, since its last carriers are probably the band's own, which only so small a cell holds near the defect.", "As the Fermi level rises through the gap, the defect's charge seems to go from 0 to −1, then −2. (0/−1) isn't settled, and came out 1.08 eV above the valence-band top and 0.35 eV below the conduction-band bottom. (−1/−2) isn't settled, and came out 1.28 eV above the valence-band top and 0.15 eV below the conduction-band bottom. No positive state was found to be stable in the gap (though the crossing (+1/0) lies only 0.05 eV inside the valence band).", "Counting from the valence-band top, the study from r²SCAN's energies, in HSE06's gap of 1.6 eV, has (0/−1) at 1.27 eV; (−1/−2) at 1.28 eV. That puts (0/−1) 0.32 eV and (−1/−2) 0.31 eV below HSE06's conduction-band bottom. Not all of that study's levels are settled.", "At a charge of 0, its 2 nearest Ge (at first 2.37 to 2.57 Å away) move by up to 0.3 Å outwards and 0.4 Å inwards, and its 2 nearest Ir (at first 2.40 to 2.43 Å away) move by under 0.05 Å on average. At a charge of −1, with one unpaired electron and 57% of the atoms' spin on four Ir and one Ge, its 2 nearest Ge (at first 2.37 to 2.57 Å away) move by up to 0.2 Å outwards and 0.4 Å inwards, and its 2 nearest Ir (at first 2.40 to 2.43 Å away) move by under 0.05 Å on average. At a charge of −2, with two unpaired electrons and 66% of the atoms' spin on five Ir and two Ge, its 2 nearest Ge (at first 2.37 to 2.57 Å away) move by up to 0.4 Å inwards, and its 2 nearest Ir (at first 2.40 to 2.43 Å away) move about 0.05 Å outwards.", "At a charge of −1 and −2 a carrier has a wide orbital, which in so small a cell gains up to 0.15 eV too much by exchange with itself, so it may be bound that much less.", "This method has missed carriers that trap themselves on low-spin Co in its oxides, so it may miss one on Ir here, and a level near a band edge may in truth be deeper. That near the conduction-band bottom, and at so high a charge, (−1/−2) may not lie in the gap at all, given the error of the correction for the cell's size."]}, "run_times": {"this_property": ["Our DFT code, r²SCAN DFPT permittivity and Born charges with their ground state (32 atoms, 54 k-points, further k-points of its own for the field's response): 8 s on one H100 GPU.", "Our DFT code, RPA@r²SCAN dielectric matrix at one q-point with its ground state (32 atoms, 1 k-point, 2,415 empty bands, 100 eV screening cutoff): 81 s on 16 vCPUs (Intel Xeon).", "Our DFT code, DD-RSH-CAM single point (32 atoms, 32 k-points): 4.4 min on 32 vCPUs (Intel Xeon).", "Our DFT code, DD-RSH-CAM's screened stand-in single point with band energies (32 atoms, 32 k-points, bands at 1 k-point): 4.8 min on 32 vCPUs (Intel Xeon).", "Our DFT code, HSE06 single point with band energies (32 atoms, 32 k-points, bands at 1 k-point): 3.4 min on 32 vCPUs (AMD EPYC).", "Our DFT code, r²SCAN single point with band energies (32 atoms, 32 k-points, bands at 4 k-points): 11 s on 16 vCPUs (AMD EPYC).", "Our DFT code, r²SCAN DFPT Γ-point phonons, permittivity and Born charges with their ground state (32 atoms, 54 k-points, further k-points of its own for the field's response): 12 s on one H100 GPU.", "pydefect, finite-size charge corrections, 35 runs: 2 to 3 s each on 4 vCPUs, summing to 79 s.", "Its runs, timed or not, include those on the perfect crystal, and the semilocal search for the defect's structures."]}}